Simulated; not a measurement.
{"formula": "C14H8CuF4N4O4", "space_group": "P-1", "property": "infrared spectrum", "method": {"name": "r²SCAN+rVV10, from the harmonic vibrations at Γ and the Born charges, with those charges from Berry phases, and with the electronic permittivity in HSE06", "program": "dft", "known_error": "In our tests of r²SCAN on 200 measured infrared and Raman lines of 41 crystals, half of the frequencies were within 1.6% and nine in ten within 7%, soft ones worst, but no intensity was compared with a measurement; none of those tests was on a magnet."}, "notes": ["In our tests HSE06's electronic permittivity was 5% below the measured one in MnO, and 7 to 25% below PBEsol+U's in four oxides.", "By symmetry, the optical modes are 51Ag, seen in Raman spectra alone; and 51Au, seen in infrared spectra alone.", "Only a few kinds of bond are examined in naming a mode's motion, so it may also stretch others.", "The lines are at their harmonic, transverse frequencies. Stability away from Γ wasn't calculated. Intensities are areas, averaged over directions and for a mole of the formula as it's written. A relative one has the largest as 100, and is null where symmetry forbids the line. Only the main shares of the kinetic energy are given.", "Harmonic stretches of bonds to H lie several per cent above the real ones.", "The remaining notes are on the crystal's structure and ground state.", "r²SCAN binds monovalent Cu in oxides too weakly against divalent Cu and the metal, by about 0.1 eV for each Cu atom in our test against measurement. So it makes Cu₂O unstable against CuO and Cu, though the real one is stable.", "Without a U, the gap in r²SCAN+rVV10 of a compound with moments on an open d shell can be several times too narrow.", "r²SCAN+rVV10 can choose the wrong magnetic order, or give one to a crystal that really has none."], "caution": "The crystal's structure or ground state is in some doubt; see the notes after the results.", "structure": {"cell": {"a": 7.016, "b": 7.125, "c": 7.538, "alpha": 85.08, "beta": 77.52, "gamma": 78.66}, "sites": [["Cu", "1a", 0, 0, 0], ["C", "2i", -0.0031, 0.2036, 0.6477], ["C", "2i", 0.1757, 0.2901, 0.0348], ["C", "2i", 0.2766, 0.8285, 0.434], ["C", "2i", 0.2784, 0.9043, 0.2614], ["C", "2i", 0.3399, 0.4022, 0.0157], ["C", "2i", 0.4256, 0.4798, 0.8494], ["C", "2i", 0.4175, 0.4248, 0.1655], ["O", "2i", 0.0201, 0.3347, 0.1482], ["O", "2i", 0.216, 0.1488, 0.9318], ["N", "2i", 0.1021, 0.7611, 0.4883], ["N", "2i", 0.106, 0.8839, 0.2115], ["H", "2i", 0.0511, 0.7051, 0.6159], ["H", "2i", 0.1396, 0.2404, 0.6425], ["H", "2i", 0.3837, 0.8134, 0.5195], ["H", "2i", 0.3923, 0.9667, 0.1703], ["F", "2i", 0.3584, 0.4636, 0.6997], ["F", "2i", 0.3422, 0.3502, 0.3295]], "relaxed_in": "r²SCAN+rVV10", "starting_structure": "a measured one from the Crystallography Open Database"}, "values": {"infrared_active_lines": 51, "strongest_line_cm-1": 3278, "its_intensity_km_per_mol": 3232, "total_intensity_km_per_mol": 11747, "highest_polar_longitudinal_frequency_cm-1": 3312, "lines": [{"frequency_cm-1": 54, "symmetry": "Ag", "relative_intensity": null, "raman_active": true, "kinetic_energy": "C 44%, N 24%", "motion": "shifts C₃H₄N₂ groups"}, {"frequency_cm-1": 71, "symmetry": "Ag", "relative_intensity": null, "raman_active": true, "kinetic_energy": "F 61%, C 25%", "motion": "turns C₈O₄F₄ groups"}, {"frequency_cm-1": 72, "symmetry": "Au", "relative_intensity": 0, "raman_active": false, "kinetic_energy": "C 33%, Cu 20%, F 17%"}, {"frequency_cm-1": 95, "symmetry": "Au", "relative_intensity": 0, "raman_active": false, "kinetic_energy": "C 46%, N 27%"}, {"frequency_cm-1": 99, "symmetry": "Ag", "relative_intensity": null, "raman_active": true, "kinetic_energy": "F 31%, C 28%, O 24%", "motion": "turns C₈O₄F₄ groups"}, {"frequency_cm-1": 106, "symmetry": "Au", "relative_intensity": 0, "raman_active": false, "kinetic_energy": "C 39%, F 26%, N 15%"}, {"frequency_cm-1": 110, "symmetry": "Au", "relative_intensity": 0, "raman_active": false, "kinetic_energy": "C 34%, N 28%, Cu 16%"}, {"frequency_cm-1": 116, "symmetry": "Ag", "relative_intensity": null, "raman_active": true, "kinetic_energy": "C 55%", "motion": "turns C₃H₄N₂ groups"}, {"frequency_cm-1": 121, "symmetry": "Ag", "relative_intensity": null, "raman_active": true, "kinetic_energy": "F 36%, C 32%, N 18%"}, {"frequency_cm-1": 136, "symmetry": "Ag", "relative_intensity": null, "raman_active": true, "kinetic_energy": "C 44%, O 21%, N 15%"}, {"frequency_cm-1": 143, "symmetry": "Au", "relative_intensity": 0, "raman_active": false, "kinetic_energy": "F 61%, C 23%", "motion": "bends C₈O₄F₄ groups"}, {"frequency_cm-1": 147, "symmetry": "Au", "relative_intensity": 0, "raman_active": false, "kinetic_energy": "O 32%, Cu 27%, C 16%"}, {"frequency_cm-1": 165, "symmetry": "Ag", "relative_intensity": null, "raman_active": true, "kinetic_energy": "N 48%, C 29%", "motion": "turns C₃H₄N₂ groups"}, {"frequency_cm-1": 166, "symmetry": "Au", "relative_intensity": 0, "raman_active": false, "kinetic_energy": "C 47%, O 21%"}, {"frequency_cm-1": 174, "symmetry": "Au", "relative_intensity": 0, "raman_active": false, "kinetic_energy": "O 40%, F 39%, C 16%", "motion": "bends C₈O₄F₄ groups"}, {"frequency_cm-1": 178, "symmetry": "Ag", "relative_intensity": null, "raman_active": true, "kinetic_energy": "F 49%, O 23%, C 18%", "motion": "bends C₈O₄F₄ groups"}, {"frequency_cm-1": 197, "symmetry": "Ag", "relative_intensity": null, "raman_active": true, "kinetic_energy": "O 58%, N 20%", "motion": "bends C₈O₄F₄ groups"}, {"frequency_cm-1": 201, "symmetry": "Au", "relative_intensity": 1, "raman_active": false, "kinetic_energy": "O 40%, F 32%, C 18%", "motion": "bends C₈O₄F₄ groups"}, {"frequency_cm-1": 215, "symmetry": "Ag", "relative_intensity": null, "raman_active": true, "kinetic_energy": "C 56%, N 27%"}, {"frequency_cm-1": 222, "symmetry": "Au", "relative_intensity": 0, "raman_active": false, "kinetic_energy": "N 41%, Cu 30%, C 21%", "motion": "turns C₃H₄N₂ groups"}, {"frequency_cm-1": 238, "symmetry": "Ag", "relative_intensity": null, "raman_active": true, "kinetic_energy": "O 43%, C 24%, N 19%"}, {"frequency_cm-1": 247, "symmetry": "Au", "relative_intensity": 0, "raman_active": false, "kinetic_energy": "C 42%, F 32%", "motion": "bends C₈O₄F₄ groups"}, {"frequency_cm-1": 261, "symmetry": "Ag", "relative_intensity": null, "raman_active": true, "kinetic_energy": "O 52%, C 20%, N 16%"}, {"frequency_cm-1": 277, "symmetry": "Au", "relative_intensity": 2, "raman_active": false, "kinetic_energy": "O 63%, C 19%", "motion": "bends C₈O₄F₄ groups"}, {"frequency_cm-1": 287, "symmetry": "Ag", "relative_intensity": null, "raman_active": true, "kinetic_energy": "O 40%, F 37%, C 22%", "motion": "bends C₈O₄F₄ groups"}, {"frequency_cm-1": 288, "symmetry": "Au", "relative_intensity": 0, "raman_active": false, "kinetic_energy": "Cu 29%, C 23%, F 22%"}, {"frequency_cm-1": 305, "symmetry": "Ag", "relative_intensity": null, "raman_active": true, "kinetic_energy": "F 68%, C 16%, O 15%", "motion": "bends C₈O₄F₄ groups"}, {"frequency_cm-1": 312, "symmetry": "Au", "relative_intensity": 0, "raman_active": false, "kinetic_energy": "F 94%", "motion": "bends C₈O₄F₄ groups"}, {"frequency_cm-1": 328, "symmetry": "Au", "relative_intensity": 0, "raman_active": false, "kinetic_energy": "Cu 62%, C 19%"}, {"frequency_cm-1": 347, "symmetry": "Au", "relative_intensity": 1, "raman_active": false, "kinetic_energy": "F 30%, C 29%, O 26%", "motion": "bends C₈O₄F₄ groups"}, {"frequency_cm-1": 383, "symmetry": "Ag", "relative_intensity": null, "raman_active": true, "kinetic_energy": "O 48%, C 39%", "motion": "bends C₈O₄F₄ groups"}, {"frequency_cm-1": 410, "symmetry": "Ag", "relative_intensity": null, "raman_active": true, "kinetic_energy": "C 85%, F 15%", "motion": "bends C₈O₄F₄ groups"}, {"frequency_cm-1": 429, "symmetry": "Au", "relative_intensity": 0, "raman_active": false, "kinetic_energy": "C 35%, O 33%, F 26%", "motion": "bends C₈O₄F₄ groups"}, {"frequency_cm-1": 445, "symmetry": "Ag", "relative_intensity": null, "raman_active": true, "kinetic_energy": "F 64%, C 34%", "motion": "bends C₈O₄F₄ groups"}, {"frequency_cm-1": 502, "symmetry": "Ag", "relative_intensity": null, "raman_active": true, "kinetic_energy": "C 41%, F 38%, O 21%", "motion": "bends C₈O₄F₄ groups"}, {"frequency_cm-1": 513, "symmetry": "Au", "relative_intensity": 3, "raman_active": false, "kinetic_energy": "O 45%, F 24%, C 24%", "motion": "bends C₈O₄F₄ groups"}, {"frequency_cm-1": 527, "symmetry": "Ag", "relative_intensity": null, "raman_active": true, "kinetic_energy": "F 41%, C 30%, O 29%", "motion": "bends C₈O₄F₄ groups"}, {"frequency_cm-1": 638, "symmetry": "Au", "relative_intensity": 1, "raman_active": false, "kinetic_energy": "C 44%, N 32%, H 20%", "motion": "bends C₃H₄N₂ groups"}, {"frequency_cm-1": 647, "symmetry": "Ag", "relative_intensity": null, "raman_active": true, "kinetic_energy": "C 46%, N 33%, H 20%", "motion": "bends C₃H₄N₂ groups"}, {"frequency_cm-1": 647, "symmetry": "Au", "relative_intensity": 1, "raman_active": false, "kinetic_energy": "C 70%, O 17%", "motion": "bends C₈O₄F₄ groups"}, {"frequency_cm-1": 659, "symmetry": "Au", "relative_intensity": 0, "raman_active": false, "kinetic_energy": "C 95%", "motion": "bends C₈O₄F₄ groups"}, {"frequency_cm-1": 659, "symmetry": "Ag", "relative_intensity": null, "raman_active": true, "kinetic_energy": "C 76%", "motion": "bends C₈O₄F₄ groups"}, {"frequency_cm-1": 670, "symmetry": "Au", "relative_intensity": 3, "raman_active": false, "kinetic_energy": "C 40%, N 40%, H 19%", "motion": "bends C₃H₄N₂ groups"}, {"frequency_cm-1": 671, "symmetry": "Ag", "relative_intensity": null, "raman_active": true, "kinetic_energy": "C 44%, N 37%, H 16%", "motion": "bends C₃H₄N₂ groups"}, {"frequency_cm-1": 745, "symmetry": "Au", "relative_intensity": 13, "raman_active": false, "kinetic_energy": "C 37%, O 36%, F 25%", "motion": "bends C₈O₄F₄ groups"}, {"frequency_cm-1": 765, "symmetry": "Ag", "relative_intensity": null, "raman_active": true, "kinetic_energy": "H 62%, C 27%", "motion": "bends C₃H₄N₂ groups"}, {"frequency_cm-1": 766, "symmetry": "Au", "relative_intensity": 8, "raman_active": false, "kinetic_energy": "H 68%, C 28%", "motion": "bends C₃H₄N₂ groups"}, {"frequency_cm-1": 771, "symmetry": "Ag", "relative_intensity": null, "raman_active": true, "kinetic_energy": "C 56%, O 25%, H 17%", "motion": "bends C₈O₄F₄ groups"}, {"frequency_cm-1": 778, "symmetry": "Au", "relative_intensity": 2, "raman_active": false, "kinetic_energy": "C 76%", "motion": "bends C₈O₄F₄ groups"}, {"frequency_cm-1": 779, "symmetry": "Ag", "relative_intensity": null, "raman_active": true, "kinetic_energy": "C 67%, O 28%", "motion": "bends C₈O₄F₄ groups"}, {"frequency_cm-1": 817, "symmetry": "Au", "relative_intensity": 12, "raman_active": false, "kinetic_energy": "H 74%, C 22%", "motion": "bends C₃H₄N₂ groups"}, {"frequency_cm-1": 835, "symmetry": "Ag", "relative_intensity": null, "raman_active": true, "kinetic_energy": "H 79%, C 18%", "motion": "bends C₃H₄N₂ groups"}, {"frequency_cm-1": 852, "symmetry": "Ag", "relative_intensity": null, "raman_active": true, "kinetic_energy": "C 77%", "motion": "bends C₈O₄F₄ groups"}, {"frequency_cm-1": 863, "symmetry": "Ag", "relative_intensity": null, "raman_active": true, "kinetic_energy": "H 65%, C 30%", "motion": "bends C₃H₄N₂ groups"}, {"frequency_cm-1": 869, "symmetry": "Au", "relative_intensity": 0, "raman_active": false, "kinetic_energy": "H 79%, C 16%", "motion": "bends C₃H₄N₂ groups"}, {"frequency_cm-1": 889, "symmetry": "Au", "relative_intensity": 3, "raman_active": false, "kinetic_energy": "H 80%, C 16%", "motion": "bends C₃H₄N₂ groups"}, {"frequency_cm-1": 892, "symmetry": "Ag", "relative_intensity": null, "raman_active": true, "kinetic_energy": "H 82%", "motion": "bends C₃H₄N₂ groups"}, {"frequency_cm-1": 912, "symmetry": "Au", "relative_intensity": 0, "raman_active": false, "kinetic_energy": "C 47%, O 36%", "motion": "stretches C–C"}, {"frequency_cm-1": 937, "symmetry": "Ag", "relative_intensity": null, "raman_active": true, "kinetic_energy": "C 47%, N 37%, H 16%", "motion": "bends C₃H₄N₂ groups"}, {"frequency_cm-1": 940, "symmetry": "Au", "relative_intensity": 0, "raman_active": false, "kinetic_energy": "C 46%, N 34%, H 16%", "motion": "bends C₃H₄N₂ groups"}, {"frequency_cm-1": 968, "symmetry": "Ag", "relative_intensity": null, "raman_active": true, "kinetic_energy": "C 44%, N 41%, H 16%", "motion": "bends C₃H₄N₂ groups"}, {"frequency_cm-1": 970, "symmetry": "Au", "relative_intensity": 0, "raman_active": false, "kinetic_energy": "C 43%, N 39%, H 17%", "motion": "bends C₃H₄N₂ groups"}, {"frequency_cm-1": 989, "symmetry": "Au", "relative_intensity": 13, "raman_active": false, "kinetic_energy": "C 59%, F 39%"}, {"frequency_cm-1": 1042, "symmetry": "Ag", "relative_intensity": null, "raman_active": true, "kinetic_energy": "C 63%, O 29%", "motion": "stretches C–C"}, {"frequency_cm-1": 1087, "symmetry": "Au", "relative_intensity": 8, "raman_active": false, "kinetic_energy": "H 62%, C 22%, N 16%", "motion": "bends C₃H₄N₂ groups"}, {"frequency_cm-1": 1087, "symmetry": "Ag", "relative_intensity": null, "raman_active": true, "kinetic_energy": "H 61%, C 22%, N 17%", "motion": "bends C₃H₄N₂ groups"}, {"frequency_cm-1": 1117, "symmetry": "Au", "relative_intensity": 1, "raman_active": false, "kinetic_energy": "H 73%, C 26%", "motion": "bends C₃H₄N₂ groups"}, {"frequency_cm-1": 1120, "symmetry": "Ag", "relative_intensity": null, "raman_active": true, "kinetic_energy": "H 58%, C 34%", "motion": "bends C₃H₄N₂ groups"}, {"frequency_cm-1": 1122, "symmetry": "Ag", "relative_intensity": null, "raman_active": true, "kinetic_energy": "C 57%, F 25%, H 17%", "motion": "stretches C–F"}, {"frequency_cm-1": 1171, "symmetry": "Au", "relative_intensity": 1, "raman_active": false, "kinetic_energy": "C 37%, N 33%, H 31%", "motion": "stretches C–N"}, {"frequency_cm-1": 1175, "symmetry": "Ag", "relative_intensity": null, "raman_active": true, "kinetic_energy": "C 40%, N 35%, H 24%", "motion": "stretches C–N"}, {"frequency_cm-1": 1206, "symmetry": "Au", "relative_intensity": 0, "raman_active": false, "kinetic_energy": "H 49%, N 34%, C 17%"}, {"frequency_cm-1": 1212, "symmetry": "Ag", "relative_intensity": null, "raman_active": true, "kinetic_energy": "H 55%, N 30%", "motion": "bends C₃H₄N₂ groups"}, {"frequency_cm-1": 1262, "symmetry": "Au", "relative_intensity": 1, "raman_active": false, "kinetic_energy": "C 73%, O 15%"}, {"frequency_cm-1": 1283, "symmetry": "Ag", "relative_intensity": null, "raman_active": true, "kinetic_energy": "H 50%, N 27%, C 23%", "motion": "bends C₃H₄N₂ groups"}, {"frequency_cm-1": 1284, "symmetry": "Au", "relative_intensity": 2, "raman_active": false, "kinetic_energy": "H 51%, N 25%, C 23%", "motion": "bends C₃H₄N₂ groups"}, {"frequency_cm-1": 1352, "symmetry": "Au", "relative_intensity": 6, "raman_active": false, "kinetic_energy": "C 54%, N 24%, H 21%", "motion": "stretches C–N antisymmetrically"}, {"frequency_cm-1": 1354, "symmetry": "Ag", "relative_intensity": null, "raman_active": true, "kinetic_energy": "C 53%, N 24%, H 23%", "motion": "stretches C–N antisymmetrically"}, {"frequency_cm-1": 1369, "symmetry": "Au", "relative_intensity": 3, "raman_active": false, "kinetic_energy": "C 99%", "motion": "stretches C–C antisymmetrically"}, {"frequency_cm-1": 1379, "symmetry": "Au", "relative_intensity": 55, "raman_active": false, "kinetic_energy": "C 71%, O 25%", "motion": "stretches C–O"}, {"frequency_cm-1": 1387, "symmetry": "Ag", "relative_intensity": null, "raman_active": true, "kinetic_energy": "C 76%, O 21%", "motion": "stretches C–O"}, {"frequency_cm-1": 1399, "symmetry": "Ag", "relative_intensity": null, "raman_active": true, "kinetic_energy": "C 74%", "motion": "stretches C–F"}, {"frequency_cm-1": 1466, "symmetry": "Au", "relative_intensity": 5, "raman_active": false, "kinetic_energy": "C 84%", "motion": "stretches C–C"}, {"frequency_cm-1": 1468, "symmetry": "Ag", "relative_intensity": null, "raman_active": true, "kinetic_energy": "C 45%, H 30%, N 25%"}, {"frequency_cm-1": 1469, "symmetry": "Au", "relative_intensity": 15, "raman_active": false, "kinetic_energy": "C 66%, H 18%"}, {"frequency_cm-1": 1477, "symmetry": "Au", "relative_intensity": 3, "raman_active": false, "kinetic_energy": "C 86%", "motion": "stretches C–C"}, {"frequency_cm-1": 1524, "symmetry": "Ag", "relative_intensity": null, "raman_active": true, "kinetic_energy": "C 55%, H 24%, N 21%", "motion": "stretches C–N"}, {"frequency_cm-1": 1525, "symmetry": "Au", "relative_intensity": 2, "raman_active": false, "kinetic_energy": "C 54%, H 24%, N 22%", "motion": "stretches C–N"}, {"frequency_cm-1": 1575, "symmetry": "Au", "relative_intensity": 2, "raman_active": false, "kinetic_energy": "C 50%, H 32%, N 18%"}, {"frequency_cm-1": 1575, "symmetry": "Ag", "relative_intensity": null, "raman_active": true, "kinetic_energy": "C 50%, H 32%, N 18%"}, {"frequency_cm-1": 1603, "symmetry": "Ag", "relative_intensity": null, "raman_active": true, "kinetic_energy": "C 94%", "motion": "stretches C–C"}, {"frequency_cm-1": 1624, "symmetry": "Au", "relative_intensity": 57, "raman_active": false, "kinetic_energy": "C 69%, O 30%", "motion": "stretches C–O antisymmetrically"}, {"frequency_cm-1": 1640, "symmetry": "Ag", "relative_intensity": null, "raman_active": true, "kinetic_energy": "C 73%, O 26%", "motion": "stretches C–O antisymmetrically"}, {"frequency_cm-1": 1673, "symmetry": "Ag", "relative_intensity": null, "raman_active": true, "kinetic_energy": "C 99%", "motion": "stretches C–C antisymmetrically"}, {"frequency_cm-1": 3263, "symmetry": "Au", "relative_intensity": 3, "raman_active": false, "kinetic_energy": "H 92%", "motion": "stretches C–H"}, {"frequency_cm-1": 3264, "symmetry": "Ag", "relative_intensity": null, "raman_active": true, "kinetic_energy": "H 92%", "motion": "stretches C–H"}, {"frequency_cm-1": 3278, "symmetry": "Au", "relative_intensity": 100, "raman_active": false, "kinetic_energy": "H 92%", "motion": "stretches N–H"}, {"frequency_cm-1": 3279, "symmetry": "Ag", "relative_intensity": null, "raman_active": true, "kinetic_energy": "H 92%", "motion": "stretches N–H"}, {"frequency_cm-1": 3281, "symmetry": "Ag", "relative_intensity": null, "raman_active": true, "kinetic_energy": "H 91%", "motion": "stretches C–H"}, {"frequency_cm-1": 3282, "symmetry": "Au", "relative_intensity": 7, "raman_active": false, "kinetic_energy": "H 91%", "motion": "stretches C–H"}, {"frequency_cm-1": 3288, "symmetry": "Au", "relative_intensity": 20, "raman_active": false, "kinetic_energy": "H 91%", "motion": "stretches C–H"}, {"frequency_cm-1": 3289, "symmetry": "Ag", "relative_intensity": null, "raman_active": true, "kinetic_energy": "H 91%", "motion": "stretches C–H"}]}, "ground_state": {"method": "r²SCAN+rVV10", "program": "dft", "energy_above_hull_meV_per_atom": 275, "magnetic_order": "ferromagnetic", "kind_of_order_is_decided_in_this_method": false}, "notes_on_the_results": {"notes": ["The Born charges, as means over directions and each element's atoms, are 1.63 for Cu, 0.46 for C, −1.39 for O, −0.54 for N, 0.31 for H and −0.72 for F. A line's dipole needn't follow from the mean Born charges, since their principal values run from 0.64 to 2.27 for Cu, from −0.64 to 3.01 for C, from −2.51 to −0.52 for O, from −1.35 to −0.15 for N, from 0.10 to 1.45 for H and from −1.67 to −0.14 for F.", "The remaining notes are on the crystal's structure and ground state.", "Its volume ends 7% smaller than in the measured structure from which it began. The calculation leaves out thermal and zero-point expansion.", "The magnetic order is undecided, since the lowest states are too close to rank with confidence. The spins lie 7.0 Å or more apart and hardly couple, so they would be paramagnetic at all but the lowest temperatures."]}, "run_times": {"this_property": ["r²SCAN+rVV10 finite-difference Γ-point phonons with their ground state (35 atoms, 48 k-points, spin-polarised): 21 min on 16 vCPUs (AMD EPYC).", "r²SCAN+rVV10 single point with Berry-phase polarisation, 106 runs (35 atoms, 4×4×4 k-mesh, spin-polarised): 16 to 58 s each on 16 vCPUs, summing to 45 min.", "HSE06 single point (35 atoms, 18 k-points, spin-polarised): 39 s on 16 vCPUs (AMD EPYC).", "HSE06 DFPT permittivity and Born charges with their ground state (35 atoms, 18 k-points, further k-points of its own for the field's response, spin-polarised): 6.2 min on 32 vCPUs (AMD EPYC).", "Together these used 21 vCPU-hours."]}}